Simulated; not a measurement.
{"step": "C2* → 2 C*", "face": "CoSi₂(111)", "about": "Part of a network of reactions for the thermal atomic layer deposition of CoSi2 on itself. The slab was cut from the crystal at rev-vdW-DF2's lattice (a = 5.349 Å), and is 10.7 Å thick, with its lowest 50% of atoms held and Si outermost. In rev-vdW-DF2 it had the lowest surface energy of 18 endings of 9 low-index faces that aren't polar, each in its smallest cell, at chemical potentials midway between those of the film's equilibria with its two neighbouring solids. In rev-vdW-DF2's tests of this slab with Cl, CO and an adatom, a finer k-mesh than the energies' moved an energy of adsorption by up to 0.02 eV (1.6%), a wider cell (where the site was the same) by 0.01 eV (1.2%), and more held layers by 0.09 eV (7.5%), where the percentages are of those energies' mean size.", "method": "Plane-wave PAW DFT in our DFT code. rev-vdW-DF2 made the structures and vibrations, from starts that learned potentials proposed, and r²SCAN+rVV10, optB88-vdW and RPBE are single points on those structures. optB88-vdW is close kin to rev-vdW-DF2, so their agreement shows little, and RPBE has no dispersion, so it binds large fragments too weakly. A star marks what is adsorbed. Each fragment is alone in its cell on a clean face, where a film that grows is crowded and rough. Energies are electronic, with no zero-point energy unless they say so. The slab is Co36Si72, with its lowest 54 atoms held, in a cell of 1.12 nm² by 25 Å, with a dipole correction. Its k-mesh is 2×2 shifted for structures and 3×3 shifted for energies, which are extrapolated from a Gaussian smearing of 0.2 eV. Each energy had a search for lower electronic states. rev-vdW-DF2's also tested for a magnet, and the other methods have spin only where it found one. Wavenumbers are with the slab held still, so by the reduced mass the stretch of a bond to one of its atoms is too low, by up to about half where that atom is much the lighter. Reactants and products are each at their lowest found, and apart, from runs that aren't among those timed here. Atoms count as bonded within 1.22 times the sum of their covalent radii plus 0.1 Å, and hollows of different stacking aren't told apart.", "search": "The learned potential PET-MAD began 18 scans and 40 guesses with the bonds half made, and refined the lowest, which it also tried at 24 other places. Another learned potential climbed from 32 copies of the lowest tops. DFT tried 1 of the lowest paths, and a lower one may exist. Moves between sites and conformers are taken to be faster than the step. One calculator jumped between all these structures, which is the likely cause of any warning on its trajectory's energy.", "known_errors": ["Against 15 barriers of small molecules on Ru, Rh, Ir and NiAl, derived from measurements (three are those of functionals that match molecular beams, one of them RPBE), the mean absolute error was 0.41 eV (46% of the mean size) in rev-vdW-DF2, 0.50 (55%) in r²SCAN+rVV10, 0.35 (39%) in optB88-vdW and 0.16 (18%) in RPBE. On average rev-vdW-DF2 put the 7 from the gas 0.56 eV (77%) too low, the 5 splittings on the surface 0.29 eV (31%) too low and the 3 recombinations 0.28 eV (22%) too high. In rev-vdW-DF2, 29 differences between them of over 0.2 eV (0.87 on average) were 58% off, and 86% had the right sign. So rev-vdW-DF2 missed our pass mark (0.2 eV and 25%, with differences under 50% off and 85% right in sign). RPBE met it. Trends between faces are barely tested. No measured case had a halogen, a precursor or a large ligand, or was on Mo or a silicide.", "No measured case had B, Si, P, a bare cluster or a C–C scission, and the error in an energy of formation grows with each atom.", "A random 162 steps were searched again on PET-MAD alone, about three times as hard and from another seed. In rev-vdW-DF2 its top was over 0.1 eV lower (about 14% of a typical barrier) in 24, and that much higher in 11. Only 10 of the lower ones were converged saddles that lead to the products, and those were at most 0.5 eV lower.", "As a test of the program alone, VASP made r²SCAN+rVV10 single points on the same structures for 1099 steps of smaller fragments without spin. Its barriers differed from our DFT code's by a mean 0.004 eV (0.6% of their mean size), and by at most 0.03."], "outcome": "The top is a saddle that was converged on DFT's forces, with a negative curvature along its mode. DFT relaxations from its two sides gave the structures before and after it. Those could stop at 0.05 eV/Å, so either may be a shelf and no true minimum.", "top_above_the_reactants_eV": {"rev-vdW-DF2": 2.16, "r²SCAN+rVV10": 2.28, "optB88-vdW": 2.24, "RPBE": 2.24, "range": "0.12 eV, 5% of their mean size (0.12 eV without RPBE)"}, "reaction_energy_eV": {"rev-vdW-DF2": 1.54, "r²SCAN+rVV10": 1.62, "optB88-vdW": 1.6, "RPBE": 1.79, "range": "0.25 eV, 15% of their mean size (0.08 eV without RPBE)", "signs": "agree"}, "rates": {"about": "By transition-state theory, at kT/h over the highest in free energy of the top and the two sides, with no tunnelling, diffusion or count of equivalent paths. Where two fragments meet, a constant is per site, and is to be multiplied by both coverages. The adsorbate's atoms vibrate harmonically on a rigid slab, with imaginary modes and those under 50 cm⁻¹ raised to that, which understates the entropy of what is loosely bound.", "°C": [200, 300, 400], "forward": {"rev-vdW-DF2_zero_point_change_to_the_top_eV": -0.05, "rev-vdW-DF2_prefactor_over_the_top_at_300_°C_per_s": "3.9e+12", "log10_rate_constant_per_s": {"rev-vdW-DF2": [-10.0, -6.0, -3.2], "r²SCAN+rVV10": [-11.2, -7.0, -4.1], "optB88-vdW": [-10.8, -6.7, -3.8], "RPBE": [-10.8, -6.7, -3.8], "range": [1.2, 1.0, 0.9], "range_without_RPBE": [1.2, 1.0, 0.9]}}, "backward": {"rev-vdW-DF2_zero_point_change_to_the_top_eV": -0.03, "rev-vdW-DF2_prefactor_over_the_top_at_300_°C_per_s": "6.8e+12", "log10_rate_constant_per_s": {"rev-vdW-DF2": [6.5, 7.7, 8.5], "r²SCAN+rVV10": [6.1, 7.3, 8.1], "optB88-vdW": [6.2, 7.4, 8.2], "RPBE": [8.3, 9.1, 9.7], "range": [2.2, 1.8, 1.6], "range_without_RPBE": [0.4, 0.4, 0.4]}}}, "in_rev-vdW-DF2": {"apart": {"C2*": "C to 1 Co and 1 Si (×2)", "C*": "C to 2 Co and 2 Si"}, "along_the_path": {"before": {"eV_against_the_top_on_the_structures_mesh": -1.7, "parting_C1–C2_Å": 1.41, "bonded": "C to 2 Co and 2 Si (×2)"}, "top": {"eV_against_the_top_on_the_structures_mesh": 0.0, "parting_C1–C2_Å": 2.42, "bonded": "C to 1 Co and 2 Si; C to 2 Co and 2 Si"}, "after": {"eV_against_the_top_on_the_structures_mesh": -0.01, "parting_C1–C2_Å": 2.58, "bonded": "C to 1 Co and 2 Si; C to 2 Co and 2 Si"}}, "at_the_top": {"bonds_to_the_slab_Å": {"C1–Co(s)": [1.81], "C1–Si(s)": [1.9, 1.9], "C2–Si(s)": [1.81, 1.9], "C2–Co(s)": [1.86, 1.86]}, "bader_charge_e": -3.3, "bader_charges_e": {"C1": -1.54, "C2": -1.76}, "work_function_eV": {"clean": 5.15, "with_it": 4.91}, "d_band_centre_of_the_bonded_atoms_when_clean_eV": -1.26, "largest_move_of_a_slab_atom_Å": 0.59, "wavenumbers_cm-1": "105 325 577 608 638 754", "structure_Å": "C1 0.00 0.00 0.79; C2 1.97 1.14 -0.02; Co(s) -0.81 -0.47 -0.75; Si(s) -0.68 1.71 0.30; Si(s) 1.14 -1.44 0.30; Si(s) 1.03 0.59 -1.57; Co(s) 1.25 2.76 -0.57; Co(s) 3.02 -0.30 -0.57; Si(s) 3.50 2.03 0.37"}}, "doubts": ["Some of these results are doubtful; see the notes after them."], "notes_on_the_results": {"doubts": ["C* moves an atom of the slab by 1.04 Å, so it doesn't simply lie on the face as that was cut.", "On a rigid slab the saddle has no imaginary mode, so its lowest one is left out of the rates."]}, "run_times": ["a search for a fragment's poses with the learned potential PET-MAD (110 atoms): 167 s on 16 vCPUs (AMD EPYC).", "a search for a step's saddles with the learned potential PET-MAD (110 atoms): 1,701 s on 16 vCPUs (AMD EPYC).", "rev-vdW-DF2 search for a saddle and its ends in our DFT code, with the learned potential PET-MAD choosing the steps (110 atoms): 469 s on 16 vCPUs (AMD EPYC).", "rev-vdW-DF2 relaxation of a slab in our DFT code (108 atoms): 32 s on 16 vCPUs (AMD EPYC).", "rev-vdW-DF2 single point on a slab in our DFT code, with a search for lower electronic states, 3 runs (108 to 110 atoms): 21 to 362 s each on 16 vCPUs (AMD EPYC).", "r²SCAN+rVV10 single point on a slab in our DFT code, with a search for lower electronic states, 2 runs (108 to 110 atoms): 135 to 190 s each on 16 vCPUs (AMD EPYC).", "optB88-vdW single point on a slab in our DFT code, with a search for lower electronic states, 2 runs (108 to 110 atoms): 38 to 75 s each on 16 vCPUs (AMD EPYC).", "RPBE single point on a slab in our DFT code, with a search for lower electronic states, 2 runs (108 to 110 atoms): 31 to 54 s each on 16 vCPUs (AMD EPYC).", "searches for saddles and their ends with a learned potential, and not DFT (110 atoms): 14 s on one shared H100.", "rev-vdW-DF2 force constants of an adsorbate by finite differences in our DFT code (110 atoms): 207 s on 16 vCPUs (AMD EPYC)."]}